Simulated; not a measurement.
{"formula": "AgAuGa2O4", "space_group": "P-6m2", "property": "phonon spectrum", "method": {"name": "harmonic phonons by finite displacements in r²SCAN", "program": "The DFT code for the forces and phonopy 4.13 for the interpolation, with our own scripts for the force constants and sums", "known_error": "In our tests on crystals that r²SCAN makes metals without moments, the entropy at 298 K was typically 2% from the measured one and at worst 13% too low (13 crystals), the highest optical frequency at Γ, without any longitudinal shift, typically 4% and at worst 14% (14), and the zone's boundary wasn't tested."}, "notes": ["The force constants are from frozen waves at 8 distinct wavevectors, on a superlattice that is at least 10 Å across. The softest waves were calculated again with more k-points.", "The electrons are smeared by 0.15 eV, which weakens any anomaly that comes from the Fermi surface.", "The sums over the modes are given whether or not the crystal survives to each temperature, and leave out anharmonicity, thermal expansion and the electrons' part.", "The k-points can move a metal's low modes far: in our tests a denser mesh raised one by half in one metal, and made a large imaginary one real in another.", "An instability that the Fermi surface causes between the calculated wavevectors could be missed, as could a weak one to a uniform strain.", "The Debye temperature is that of a Debye spectrum with the same mean frequency, and can lie far from the usual one, which rests on the sound waves.", "The dispersion's lines are in the reciprocal axes of the conventional cell, and run from Γ up to the wave that doubles the primitive cell. A point with * is interpolated, which is least sure for the lowest branches, and can make a real mode imaginary.", "The values leave out spin–orbit coupling.", "The remaining notes are on the crystal's structure and ground state.", "r²SCAN puts Cu's and Ag's filled d levels too high, so such a compound's gap is typically 0.8 to 1.5 eV too narrow, and can close."], "caution": "Some of these results are doubtful; see the notes after them.", "values": {"has_imaginary_modes": null, "highest_frequency_cm-1": 707, "optical_frequencies_at_gamma_cm-1": [41, 41, 58, 58, 91, 91, 166, 210, 282, 354, 354, 364, 364, 368, 368, 390, 390, 541, 639, 674, 704], "frequencies_at_zone_boundary_cm-1": {"A": [16, 16, 27, 27, 73, 73, 83, 83, 87, 106, 246, 268, 354, 354, 363, 363, 370, 370, 389, 389, 593, 650, 690, 699], "M": [75, 82, 116, 118, 125, 147, 165, 175, 184, 186, 336, 345, 347, 359, 444, 447, 461, 465, 468, 476, 591, 602, 603, 632], "L": [76, 82, 116, 118, 126, 147, 166, 175, 184, 185, 345, 345, 345, 349, 445, 451, 451, 458, 476, 485, 588, 590, 621, 626]}, "dispersion_cm-1": {"(ζ, 0, 0)": {"ζ = 0": [0, 0, 0, 41, 41, 58, 58, 91, 91, 166, 210, 282, 354, 354, 364, 364, 369, 369, 390, 390, 541, 639, 674, 704], "ζ = 1/8*": [26, 44, 61, 64, 70, 89, 114, 118, 143, 171, 201, 271, 348, 364, 373, 391, 392, 408, 414, 435, 544, 603, 661, 694], "ζ = 1/4*": [61, 63, 70, 90, 98, 144, 144, 156, 189, 229, 235, 250, 345, 366, 412, 415, 423, 438, 474, 492, 560, 562, 640, 672], "ζ = 3/8*": [71, 79, 98, 110, 118, 144, 175, 176, 180, 200, 309, 313, 340, 362, 417, 442, 445, 456, 487, 490, 575, 589, 622, 648], "ζ = 1/2": [75, 82, 116, 118, 125, 147, 165, 175, 184, 186, 336, 345, 347, 359, 444, 447, 461, 465, 468, 476, 591, 602, 603, 632]}, "(ζ, ζ, 0)": {"ζ = 0": [0, 0, 0, 41, 41, 58, 58, 91, 91, 166, 210, 282, 354, 354, 364, 364, 369, 369, 390, 390, 541, 639, 674, 704], "ζ = 1/6": [69, 74, 77, 94, 103, 143, 164, 164, 196, 232, 253, 257, 368, 385, 394, 409, 420, 429, 504, 521, 553, 566, 635, 665], "ζ = 1/4*": [86, 94, 107, 108, 115, 141, 163, 177, 230, 233, 305, 308, 392, 392, 416, 427, 432, 445, 524, 532, 566, 589, 611, 635], "ζ = 1/3": [100, 102, 109, 109, 118, 152, 152, 156, 286, 287, 289, 290, 412, 422, 424, 428, 431, 451, 526, 538, 580, 581, 605, 612], "ζ = 1/2": [75, 82, 116, 118, 125, 147, 165, 175, 184, 186, 336, 345, 347, 359, 444, 447, 461, 465, 468, 476, 591, 602, 603, 632]}, "(0, 0, ζ)": {"ζ = 0": [0, 0, 0, 41, 41, 58, 58, 91, 91, 166, 210, 282, 354, 354, 364, 364, 369, 369, 390, 390, 541, 639, 674, 704], "ζ = 1/8*": [5, 5, 26, 39, 39, 60, 60, 90, 90, 157, 217, 280, 354, 354, 364, 364, 369, 369, 390, 390, 549, 640, 675, 706], "ζ = 1/4*": [10, 10, 34, 34, 50, 65, 65, 88, 88, 139, 230, 276, 354, 354, 364, 364, 369, 369, 390, 390, 568, 643, 679, 707], "ζ = 3/8*": [14, 14, 29, 29, 70, 70, 72, 85, 85, 119, 241, 271, 354, 354, 363, 363, 370, 370, 389, 389, 586, 647, 684, 704], "ζ = 1/2": [16, 16, 27, 27, 73, 73, 83, 83, 87, 106, 246, 268, 354, 354, 363, 363, 370, 370, 389, 389, 593, 650, 690, 699]}}, "density_of_states": {"bin_width_cm-1": 40, "percent_of_modes": [0, 7, 14, 7, 8, 5, 3, 3, 5, 7, 11, 6, 5, 3, 7, 5, 3, 1]}, "mean_frequency_cm-1": 323, "mean_frequency_by_element_cm-1": {"Ag": 125, "Au": 106, "Ga": 233, "O": 471}, "debye_temperature_of_the_mean_frequency_K": 619, "widest_gap_cm-1": 0, "zero_point_energy_meV_per_atom": 60.0, "vibrational_free_energy_meV_per_atom": {"50 K": 60, "100 K": 57, "200 K": 46, "298 K": 27, "600 K": -69, "1000 K": -253}, "vibrational_entropy_J_per_K_mol_atoms": {"50 K": 2.1, "100 K": 6.6, "200 K": 15.2, "298 K": 22.4, "600 K": 37.7, "1000 K": 49.9}, "isochoric_heat_capacity_J_per_K_mol_atoms": {"50 K": 4.2, "100 K": 9.1, "200 K": 16.1, "298 K": 19.8, "600 K": 23.4, "1000 K": 24.4}, "isochoric_specific_heat_at_298_K_J_per_g_K": 0.311, "mean_on_site_force_constant_N_per_m": {"Ag": 141, "Au": 178, "Ga": 264, "O": 223}, "rms_displacement_along_one_axis_at_298_K_Å": null, "rms_displacement_along_one_axis_at_0_K_Å": null, "rms_displacement_by_axis_at_298_K_Å": null}, "structure": {"cell": {"a": 2.993, "c": 12.372}, "sites": [["Ag", "1a", 0, 0, 0], ["Au", "1d", "1/3", "2/3", 0.5], ["Ga", "2i", "2/3", "1/3", 0.2507], ["O", "2g", 0, 0, 0.1699], ["O", "2h", "1/3", "2/3", 0.3308]], "relaxed_in": "r²SCAN", "starting_structure": "a calculated one from the Open Quantum Materials Database"}, "ground_state": {"method": "r²SCAN", "program": "dft", "energy_above_hull_meV_per_atom": 4, "magnetic_order": "none"}, "notes_on_the_results": {"notes": ["The mode of 16 cm⁻¹ at A is within the calculation's noise of zero, and so might be imaginary.", "The zone's boundary is listed only where a wave doubles the cell. The softest mode there has 53% of its kinetic energy on Au, 32% on Ga and 15% on O, and moves the atoms mostly perpendicular to c.", "The spectrum has no gap wider than 6 cm⁻¹.", "A mode at Γ or on the zone's boundary is too soft, beside the calculation's noise, to be sure of its frequency or that it's real, so the displacements are unsettled and may be far off, and the sums at 50 to 200 K are less sure than the rest.", "It's calculated as a metal, without LO–TO splitting, so if the real crystal has a gap, the top of each band of modes may be too low."]}, "run_times": {"this_property": ["r²SCAN single point, 2 runs (8 atoms): 31 s (1,200 k-points) and 51 s (3,456 k-points) on 4 vCPUs (AMD EPYC).", "r²SCAN single point, 57 runs: from 20 s (8 atoms, 1,200 k-points) to 3.3 min (48 atoms, 200 k-points) on 16 vCPUs (AMD EPYC), summing to 80 min.", "phonopy, phonon spectrum and thermal properties from given force constants (8 atoms): 1 s on 4 vCPUs (AMD EPYC).", "phonopy, phonon density of states from given force constants (8 atoms): 1 s on 4 vCPUs (AMD EPYC).", "phonopy, phonon dispersion from given force constants (8 atoms): 1 s on 4 vCPUs (AMD EPYC).", "Together these used 22 vCPU-hours."]}}